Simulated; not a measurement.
{"formula": "Sr2Zn3GaSn4", "space_group": "P-4m2", "property": "plasma frequency and Fermi velocity", "method": {"name": "r²SCAN", "program": "The DFT code and BoltzTraP2 26.3.1", "known_error": "In our tests on 28 metals, its plasma frequencies missed the measured ones by 13% in the median and were mostly too high, most of all in the magnets Fe and FeSn, at 1.7 and 2.6 times the measured."}, "notes": ["BoltzTraP2 interpolated the bands from 1350 irreducible k-points. The sums over the Fermi surface are at 300 K, without spin–orbit coupling. The plasma frequency is Drude's, unscreened. All electrons are taken to have one mean free path λ, which isn't calculated. Correlations that make electrons heavier are left out.", "The remaining notes are on the crystal's structure and ground state.", "r²SCAN puts grey tin, the reference for Sn, about 0.1 eV per atom too far below white tin, the metal (against the real difference in Mehl et al., arXiv:2010.07168). So a metal's formation energy can be about 0.1 eV too high for each Sn atom, as our fit to measured intermetallics also finds, with a wide scatter. That changes its energy above the hull only where elemental Sn is a competing phase."], "structure": {"cell": {"a": 4.73, "c": 11.088}, "sites": [["Sr", "2g", 0, 0.5, 0.2452], ["Zn", "1a", 0, 0, 0], ["Zn", "2g", 0, 0.5, 0.6339], ["Ga", "1b", 0.5, 0.5, 0], ["Sn", "1c", 0.5, 0.5, 0.5], ["Sn", "1d", 0, 0, 0.5], ["Sn", "2g", 0, 0.5, 0.8696]], "relaxed_in": "r²SCAN", "starting_structure": "a calculated one from the Alexandria database"}, "values": {"plasma_frequency_eV": 4.96, "rms_fermi_velocity_1e5_m_per_s": 10.1, "resistivity_times_mean_free_path_1e-16_ohm_m2": 22.3, "lowest_plasma_frequency_eV": 1.32, "highest_plasma_frequency_eV": 6.01, "resistivity_times_mean_free_path_along_best_axis_1e-16_ohm_m2": 15.5, "resistivity_times_mean_free_path_along_worst_axis_1e-16_ohm_m2": 185}, "ground_state": {"method": "r²SCAN", "program": "dft", "energy_above_hull_meV_per_atom": 22, "magnetic_order": "none"}, "notes_on_the_results": {"notes": ["The plasma frequency is 6.01 eV in the ab plane and 1.32 along c, with a root mean square of 4.96. On their own k-mesh, these sums have 0.23 states per eV and atom at the Fermi level.", "The resistivity times λ is 15.5 × 10⁻¹⁶ Ω m² in the ab plane and 185 along c, with a harmonic mean of 22.3."]}, "run_times": {"this_property": ["r²SCAN single point with band energies (10 atoms, 196 k-points, bands at 40 k-points): 26 s on 4 vCPUs (AMD EPYC).", "r²SCAN single point with band energies, 8 runs (10 atoms, 196 k-points): from 14 s (bands at 92 k-points) to 60 s (bands at 1,350 k-points) on 16 vCPUs (AMD EPYC), summing to 4.9 min.", "BoltzTraP2, band interpolation and Boltzmann transport, 5 runs (10 atoms, 6 bands): from 5 s (40 irreducible k-points) to 15 s (1,350 irreducible k-points) on 4 vCPUs (AMD EPYC), summing to 42 s.", "Together these used 82 vCPU-minutes."]}}